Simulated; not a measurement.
{"material": "amorphous SiO₂/largely crystalline HfO₂ with an oxide layer of 50% Tb and 50% W", "family": "dipole layers between amorphous silica and largely crystalline hafnia", "design": {"dopant": "W", "codopant": "Tb", "share": 50}, "added_cations_1e14_per_cm2": {"Tb": 3.63, "W": 3.63}, "method": "Learned potentials made this structure. NEP89 quenched the two films, and PET-MAD relaxed them, and then, with every mass set to 25 u, melted the middle of the stack at 5000 K, held it at 3200 K for 4.5 ps, cooled it to 1400 K in 9 ps and then to 100 K, and relaxed it. r²SCAN in our DFT code at 500 eV (PAW, Γ point, dipole correction) then relaxed it for up to 12 steps, towards 0.12 eV/Å. Atoms tagged 0 stayed where the potentials put them, and those tagged 2 moved as one body. The undoped stacks' and crystalline oxides' values were calculated beforehand in our DFT code, with the same PAW files. A threshold shift is the vacuum step of a blank, which is the same stack with a layer of HfO₂, less this stack's. The learned potential is poor for open 4f shells, so it melted Y in place of Tb, and only the DFT relaxation tells the two apart. There Tb is trivalent, with its 4f electrons held in the core, so their levels are left out of the gap.", "check_against_measurements": "This method missed its check: for six elements, differences between mean shifts were 0.32 V off, where 0.25 was allowed and predicting no change gives 0.44. That supports a large change's direction, and not its size. The other quantities are unchecked. No measured shift was compared for Tb. No measured shift was compared for W.", "limits": "There is no silicon channel, gate metal or fixed charge, and the layer was put at the interface by hand. The potentials have no explicit long-range electrostatics. PET-MAD's energies favour large dipoles more than r²SCAN's do, so it probably exaggerates differences between layers. The slab's free faces can set its gap. The melt's height is fixed by an assumed volume for each oxide, which the added thickness mostly repeats.", "note": "This is one small glass. Its step scatters from glass to glass by 0.6 to 1.2 V, depending on the layer, so only the mean of many is a prediction. A state's shares are as our DFT code divides it among the atoms, and another division would give other shares.", "caution": "Some of these results are doubtful; see the notes after them.", "zero_of_the_shifts": "The blank only adds HfO₂ to HfO₂, which should shift nothing, yet its vacuum step lies 0.26 ± 0.05 V from that of the stack with no layer, for an unknown cause. So the zero of these shifts is unsure by about that much, and those from the blank were mostly more negative than the measured ones. This layer's mean shift is negative from the blank and positive from the stack with no layer, so the calculation doesn't show which way it moves a threshold.", "threshold_shift_of_all_cells_V": {"mean": -0.208, "standard_error": 0.063, "cells": 125, "mean_from_the_stack_with_no_layer": 0.048}, "r2SCAN": {"vacuum_step_hafnia_less_silica_eV": -0.46, "slab_gap_eV": 3.194, "highest_filled_state_shares": {"Si": 0.0, "O": 0.95, "Hf": 0.05, "Tb": 0.0, "W": 0.0}, "lowest_empty_state_shares": {"Si": 0.01, "O": 0.4, "Hf": 0.0, "Tb": 0.02, "W": 0.56}, "threshold_shift_V": -1.562, "largest_force_left_eV_per_angstrom": 0.086, "dopants": {"Tb": {"effective_coordination_number": 5.4, "oxygen_bond_angstrom": 2.258, "share_of_its_oxygens_on_Si": 0.17, "share_of_its_oxygens_on_Hf": 0.39}, "W": {"effective_coordination_number": 4.22, "oxygen_bond_angstrom": 1.808, "share_of_its_oxygens_on_Si": 0.06, "share_of_its_oxygens_on_Hf": 0.29}}, "Si_O_Si_bridges": 46, "oxygens_on_one_Si": 4, "O_O_bonds": 0}, "structure_from_the_learned_potentials": {"cell_angstrom": [10.5, 10.5, 30.0], "elements": "Si O Si O Si O Si Si O O O Si O Si O O O Si O O O O Si O Si O O O O Si O O O O O O Si Si Si Si Si O O O O O Si O O O O O O O O O Si O O O Si Si O O O Si O Si O O Si Si O O Hf Hf O O Hf O Hf O O O O Hf Hf O Hf O Hf O O Hf O O O O O Hf O Hf O O O O Hf O O O O Hf O O Hf O O Hf Hf O O Hf O Hf Hf O Hf O O O Hf O O O Hf O O O O O O Hf Hf O Tb O W O O O O O O O Tb W O W O O O O Tb W Tb O O O O O", "tags": "01010000111111011111110110011001001011101000011110000010000101001101001012122112212112211222111221112121111122121111221112221212122122122212122211111111111111111111111111", "positions_angstrom": [[3.743, 9.258, 7.242], [4.774, 2.356, 13.099], [0.996, 9.025, 6.4], [4.413, 1.335, 10.723], [5.669, 6.847, 7.408], [3.729, 0.395, 7.455], [1.188, 6.043, 6.081], [9.689, 3.949, 5.85], [8.7, 9.04, 12.763], [2.319, 7.597, 12.954], [8.933, 3.961, 12.326], [8.696, 1.211, 9.27], [1.324, 8.223, 10.45], [1.638, 4.386, 10.739], [6.398, 7.084, 8.833], [8.07, 6.415, 12.933], [0.665, 1.535, 16.84], [7.67, 4.993, 12.242], [0.248, 4.539, 9.89], [8.894, 10.448, 10.311], [6.404, 4.422, 13.036], [0.286, 2.087, 11.193], [3.985, 4.706, 6.202], [8.669, 1.311, 12.484], [4.1, 1.05, 12.3], [5.349, 4.508, 5.277], [6.988, 3.467, 7.11], [8.572, 2.57, 10.149], [2.46, 1.233, 12.341], [10.188, 5.199, 8.515], [9.614, 4.097, 7.477], [0.301, 10.226, 12.15], [8.946, 6.193, 8.8], [3.477, 3.138, 6.441], [2.15, 5.904, 10.93], [4.702, 2.614, 8.522], [4.92, 3.922, 12.651], [8.866, 7.539, 12.091], [4.157, 2.798, 10.026], [4.295, 1.884, 7.138], [9.268, 2.566, 11.601], [2.595, 9.152, 6.093], [4.532, 5.652, 7.453], [8.241, 4.316, 5.144], [0.747, 9.041, 8.011], [2.603, 3.332, 9.961], [1.483, 7.199, 11.669], [8.191, 7.748, 10.65], [10.406, 7.061, 12.181], [8.18, 1.117, 6.106], [0.695, 7.567, 5.734], [9.844, 1.242, 8.115], [0.072, 10.287, 5.912], [0.232, 5.026, 5.263], [1.769, 0.156, 9.949], [2.716, 5.594, 5.677], [6.854, 4.629, 5.959], [5.634, 1.477, 6.326], [7.288, 1.22, 8.517], [4.834, 3.903, 11.015], [9.772, 1.103, 6.464], [9.196, 10.378, 11.923], [5.046, 8.304, 6.905], [3.22, 8.6, 8.635], [7.31, 5.316, 10.685], [7.66, 6.552, 9.688], [6.85, 6.189, 6.469], [1.788, 9.156, 9.258], [0.929, 5.877, 7.692], [10.278, 2.436, 5.666], [1.266, 0.788, 11.367], [7.044, 1.832, 7.021], [4.201, 10.119, 19.299], [3.029, 3.065, 22.843], [5.464, 1.271, 19.699], [1.78, 6.557, 24.429], [5.883, 4.812, 24.853], [1.65, 5.158, 15.012], [2.739, 10.047, 20.702], [0.634, 4.808, 24.856], [1.781, 3.059, 24.429], [4.148, 1.311, 21.24], [8.278, 3.059, 22.844], [6.932, 8.102, 20.643], [8.602, 1.489, 17.353], [9.692, 8.307, 23.325], [7.03, 3.06, 24.43], [3.794, 4.752, 13.451], [2.744, 3.065, 20.69], [0.636, 8.308, 24.85], [4.443, 8.311, 23.325], [5.557, 10.061, 23.04], [1.641, 4.851, 21.102], [5.364, 4.712, 19.34], [5.412, 7.27, 14.745], [0.635, 1.31, 24.852], [8.277, 6.562, 22.843], [9.371, 1.379, 21.072], [1.436, 3.305, 19.118], [5.377, 8.465, 19.459], [3.076, 4.813, 24.801], [8.21, 6.559, 20.781], [0.306, 6.556, 23.04], [4.215, 2.995, 19.253], [4.146, 4.786, 21.161], [4.162, 8.322, 21.179], [8.147, 10.08, 20.672], [9.436, 8.284, 21.182], [0.308, 3.06, 23.039], [3.027, 10.059, 22.842], [9.414, 6.542, 19.182], [9.693, 4.808, 23.326], [9.436, 4.803, 21.235], [6.724, 2.824, 19.11], [7.287, 3.301, 17.168], [9.536, 9.935, 19.241], [8.327, 1.313, 24.801], [1.779, 10.058, 24.427], [0.202, 8.236, 19.274], [1.676, 1.237, 20.666], [9.269, 0.341, 14.966], [9.693, 1.31, 23.326], [5.885, 1.31, 24.855], [7.029, 6.56, 24.428], [8.095, 3.049, 20.707], [3.077, 8.31, 24.8], [2.846, 6.55, 20.698], [3.077, 1.311, 24.794], [6.934, 4.951, 20.582], [8.324, 4.811, 24.798], [4.443, 4.811, 23.326], [9.312, 3.386, 19.105], [8.328, 8.31, 24.801], [8.277, 10.061, 22.844], [0.274, 4.863, 19.608], [5.556, 3.06, 23.041], [3.028, 6.56, 22.843], [5.886, 8.312, 24.852], [6.884, 1.333, 21.109], [0.304, 10.059, 23.04], [1.492, 3.95, 12.31], [4.445, 1.31, 23.324], [7.031, 10.06, 24.43], [5.556, 6.562, 23.038], [9.981, 8.834, 15.079], [6.677, 10.154, 19.232], [2.133, 9.298, 16.795], [8.146, 7.765, 15.625], [1.622, 8.341, 20.812], [5.952, 2.341, 16.26], [5.956, 7.931, 17.557], [4.553, 10.385, 13.242], [3.418, 0.048, 16.712], [6.24, 9.904, 15.55], [4.67, 1.051, 15.205], [1.825, 3.636, 14.126], [4.421, 6.562, 19.302], [6.437, 8.196, 15.866], [0.328, 2.702, 14.417], [1.498, 9.61, 15.135], [3.03, 7.789, 16.538], [1.703, 9.73, 18.669], [0.126, 1.436, 19.064], [9.662, 1.808, 15.927], [3.315, 6.665, 14.536], [0.28, 8.473, 17.087], [1.481, 6.473, 19.12], [2.952, 2.605, 14.99], [6.311, 4.965, 17.616], [8.795, 3.448, 15.775]]}, "structure_after_r2SCAN": {"cell_angstrom": [10.5, 10.5, 30.0], "elements": "Si O Si O Si O Si Si O O O Si O Si O O O Si O O O O Si O Si O O O O Si O O O O O O Si Si Si Si Si O O O O O Si O O O O O O O O O Si O O O Si Si O O O Si O Si O O Si Si O O Hf Hf O O Hf O Hf O O O O Hf Hf O Hf O Hf O O Hf O O O O O Hf O Hf O O O O Hf O O O O Hf O O Hf O O Hf Hf O O Hf O Hf Hf O Hf O O O Hf O O O Hf O O O O O O Hf Hf O Tb O W O O O O O O O Tb W O W O O O O Tb W Tb O O O O O", "tags": "01010000111111011111110110011001001011101000011110000010000101001101001012122112212112211222111221112121111122121111221112221212122122122212122211111111111111111111111111", "positions_angstrom": [[3.743, 9.258, 7.242], [4.865, 2.318, 13.044], [0.996, 9.025, 6.4], [4.432, 1.326, 10.687], [5.669, 6.847, 7.408], [3.729, 0.395, 7.455], [1.188, 6.043, 6.081], [9.689, 3.949, 5.85], [8.733, 9.048, 12.739], [2.253, 7.533, 13.029], [9.002, 3.984, 12.299], [8.699, 1.211, 9.273], [1.374, 8.26, 10.49], [1.667, 4.404, 10.738], [6.398, 7.084, 8.833], [8.085, 6.421, 12.916], [0.878, 1.533, 16.779], [7.726, 4.994, 12.226], [0.272, 4.548, 9.885], [8.912, 10.457, 10.313], [6.481, 4.376, 13.015], [0.336, 2.104, 11.193], [3.985, 4.706, 6.202], [8.71, 1.328, 12.483], [4.159, 1.015, 12.264], [5.349, 4.508, 5.277], [6.988, 3.467, 7.11], [8.605, 2.572, 10.148], [2.519, 1.222, 12.322], [10.188, 5.199, 8.515], [9.614, 4.097, 7.477], [0.336, 10.241, 12.144], [8.946, 6.193, 8.8], [3.477, 3.138, 6.441], [2.175, 5.93, 10.893], [4.702, 2.614, 8.522], [4.997, 3.891, 12.626], [8.869, 7.55, 12.073], [4.169, 2.797, 10.024], [4.295, 1.884, 7.138], [9.318, 2.574, 11.597], [2.595, 9.152, 6.093], [4.532, 5.652, 7.453], [8.241, 4.316, 5.144], [0.747, 9.041, 8.011], [2.627, 3.349, 9.951], [1.492, 7.188, 11.676], [8.176, 7.761, 10.641], [10.4, 7.043, 12.119], [8.18, 1.117, 6.106], [0.695, 7.567, 5.734], [9.844, 1.242, 8.115], [0.072, 10.287, 5.912], [0.232, 5.026, 5.263], [1.784, 0.174, 9.928], [2.716, 5.594, 5.677], [6.854, 4.629, 5.959], [5.634, 1.477, 6.326], [7.288, 1.22, 8.517], [4.877, 3.896, 10.994], [9.772, 1.103, 6.464], [9.227, 10.391, 11.926], [5.046, 8.304, 6.905], [3.22, 8.6, 8.635], [7.329, 5.313, 10.677], [7.662, 6.558, 9.689], [6.85, 6.189, 6.469], [1.793, 9.164, 9.264], [0.929, 5.877, 7.692], [10.278, 2.436, 5.666], [1.305, 0.8, 11.361], [7.044, 1.832, 7.021], [4.375, 10.116, 19.254], [3.191, 3.082, 22.793], [5.641, 1.28, 19.658], [1.942, 6.574, 24.379], [6.046, 4.829, 24.803], [1.809, 5.096, 15.077], [2.917, 10.068, 20.666], [0.796, 4.825, 24.806], [1.943, 3.076, 24.379], [4.318, 1.328, 21.186], [8.441, 3.076, 22.793], [7.107, 8.108, 20.594], [8.817, 1.438, 17.325], [9.854, 8.324, 23.275], [7.193, 3.077, 24.38], [3.874, 4.722, 13.428], [2.921, 3.081, 20.64], [0.798, 8.325, 24.799], [4.605, 8.328, 23.275], [5.72, 10.078, 22.99], [1.812, 4.872, 21.047], [5.538, 4.719, 19.278], [5.57, 7.093, 14.797], [0.798, 1.327, 24.802], [8.44, 6.58, 22.792], [9.543, 1.399, 21.0], [1.613, 3.317, 19.071], [5.559, 8.472, 19.418], [3.239, 4.83, 24.751], [8.389, 6.569, 20.737], [0.468, 6.573, 22.99], [4.389, 3.008, 19.199], [4.321, 4.8, 21.098], [4.336, 8.331, 21.127], [8.316, 10.088, 20.625], [9.614, 8.29, 21.129], [0.471, 3.077, 22.989], [3.189, 10.076, 22.791], [9.591, 6.563, 19.129], [9.855, 4.825, 23.276], [9.612, 4.814, 21.174], [6.9, 2.824, 19.062], [7.518, 3.3, 17.148], [9.698, 9.926, 19.197], [8.49, 1.33, 24.751], [1.942, 10.075, 24.376], [0.372, 8.245, 19.23], [1.852, 1.254, 20.632], [9.507, 0.278, 14.917], [9.856, 1.327, 23.275], [6.047, 1.327, 24.804], [7.191, 6.577, 24.378], [8.272, 3.066, 20.65], [3.24, 8.327, 24.75], [3.026, 6.564, 20.645], [3.239, 1.328, 24.744], [7.111, 4.972, 20.504], [8.487, 4.828, 24.748], [4.605, 4.828, 23.276], [9.464, 3.418, 19.02], [8.49, 8.327, 24.751], [8.439, 10.078, 22.794], [0.458, 4.879, 19.549], [5.719, 3.077, 22.991], [3.19, 6.577, 22.792], [6.048, 8.33, 24.802], [7.053, 1.351, 21.064], [0.466, 10.076, 22.989], [1.576, 3.972, 12.306], [4.607, 1.327, 23.274], [7.193, 10.077, 24.38], [5.719, 6.579, 22.988], [10.252, 8.765, 14.979], [6.852, 10.165, 19.192], [2.346, 9.356, 16.783], [8.356, 7.735, 15.53], [1.796, 8.363, 20.749], [6.23, 2.291, 16.2], [6.262, 7.896, 17.555], [4.643, 10.336, 13.163], [3.636, 0.098, 16.71], [6.359, 9.775, 15.449], [4.894, 1.024, 15.158], [1.983, 3.61, 14.119], [4.604, 6.572, 19.245], [6.638, 8.09, 15.828], [0.497, 2.657, 14.365], [1.748, 9.643, 15.104], [3.256, 7.843, 16.553], [1.852, 9.799, 18.62], [0.311, 1.43, 19.019], [9.858, 1.758, 15.892], [3.416, 6.65, 14.583], [0.498, 8.48, 17.019], [1.668, 6.49, 19.064], [3.122, 2.575, 14.958], [6.49, 4.94, 17.543], [9.032, 3.418, 15.76]]}, "notes_on_the_results": {"known_limit": "Where our DFT code holds a lanthanide's 4f shell in the core, it uses pslibrary's PAW files with an added f projector. That projector was set by agreement with VASP, so a repeat in VASP isn't wholly independent. "}, "run_times": ["melt and quench of 2 cells with the learned potential PET-MAD, 64 runs (170 atoms): 2,822 to 5,839 s each on 4 vCPUs (AMD EPYC, Intel Xeon).", "r²SCAN relaxation in our DFT code, 128 runs (170 atoms): 163 to 1,241 s each on 16 vCPUs (AMD EPYC, Intel Xeon).", "HSE06 single point in our DFT code, 3 runs (170 atoms): 606 to 1,069 s each on 16 vCPUs (AMD EPYC, Intel Xeon)."]}